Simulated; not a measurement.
{"formula": "C3H10BF4N", "space_group": "P2_1/m", "property": "electric field gradients and quadrupole couplings", "method": {"name": "r²SCAN+rVV10", "program": "dft", "known_error": "In our tests on 74 crystals, 83 quadrupole couplings of various elements lay typically 10% from the measured ones, and within 25% four times in five, though small ones can be far off."}, "notes": ["The gradients are for atoms at rest. Vzz is the tensor's principal value of largest size. A coupling is the size of eQVzz/h, for the isotope's tabulated quadrupole moment Q (Stone, IAEA, INDC(NDS)-0833, 2021). A site's number counts its element's sites in the structure's order.", "Our tests had no ²H, and no ¹⁴N in a molecule. Where water or a CH₃, NH₃ or NH₄ group turns, a measured coupling is an average, and can be far smaller.", "The remaining notes are on the crystal's structure and ground state.", "In a crystal of molecules, the gap in r²SCAN+rVV10 was typically 35 to 45% narrower than by G₀W₀ in our tests."], "structure": {"cell": {"a": 5.297, "b": 8.326, "c": 7.336, "beta": 104.1}, "sites": [["C", "2e", 0.1861, 0.25, 0.0791], ["C", "4f", 0.0682, 0.6024, 0.7372], ["H", "2e", 0.0203, 0.25, 0.9578], ["H", "2e", 0.244, 0.25, 0.3655], ["H", "4f", 0.0579, -0.0014, 0.2684], ["H", "4f", 0.1427, 0.6095, 0.612], ["H", "4f", 0.2278, 0.5975, 0.8626], ["H", "4f", 0.3026, 0.1426, 0.0794], ["B", "2e", 0.4773, 0.25, 0.7074], ["N", "2e", 0.0859, 0.25, 0.2518], ["F", "2e", 0.2049, 0.25, 0.6624], ["F", "2e", 0.5578, 0.25, 0.5368], ["F", "4f", 0.4268, 0.6128, 0.189]], "relaxed_in": "r²SCAN+rVV10", "starting_structure": "a measured one from the Crystallography Open Database"}, "values": {"sites": {"C1": {"Vzz_1e21_V_per_m2": 4.05, "asymmetry": 0.02}, "C2": {"Vzz_1e21_V_per_m2": 4.13, "asymmetry": 0.03}, "H1": {"Vzz_1e21_V_per_m2": 2.73, "asymmetry": 0.07, "isotope": "2H", "quadrupole_coupling_size_MHz": 0.189, "highest_NQR_line_MHz": 0.145}, "H2": {"Vzz_1e21_V_per_m2": 2.8, "asymmetry": 0.02, "isotope": "2H", "quadrupole_coupling_size_MHz": 0.193, "highest_NQR_line_MHz": 0.146}, "H3": {"Vzz_1e21_V_per_m2": 2.72, "asymmetry": 0.07, "isotope": "2H", "quadrupole_coupling_size_MHz": 0.188, "highest_NQR_line_MHz": 0.144}, "H4": {"Vzz_1e21_V_per_m2": 2.74, "asymmetry": 0.08, "isotope": "2H", "quadrupole_coupling_size_MHz": 0.19, "highest_NQR_line_MHz": 0.146}, "H5": {"Vzz_1e21_V_per_m2": 2.72, "asymmetry": 0.07, "isotope": "2H", "quadrupole_coupling_size_MHz": 0.188, "highest_NQR_line_MHz": 0.144}, "H6": {"Vzz_1e21_V_per_m2": 2.73, "asymmetry": 0.07, "isotope": "2H", "quadrupole_coupling_size_MHz": 0.189, "highest_NQR_line_MHz": 0.145}, "B": {"Vzz_1e21_V_per_m2": 0.164, "asymmetry": 0.01, "Vzz_axis": "towards a neighbouring F", "isotope": "11B", "quadrupole_coupling_size_MHz": 0.161, "highest_NQR_line_MHz": 0.08}, "N": {"Vzz_1e21_V_per_m2": -2.0, "asymmetry": 0.07, "isotope": "14N", "quadrupole_coupling_size_MHz": 0.986, "highest_NQR_line_MHz": 0.756}, "F1": {"Vzz_1e21_V_per_m2": 14.0, "asymmetry": 0.06}, "F2": {"Vzz_1e21_V_per_m2": 13.5, "asymmetry": 0.15}, "F3": {"Vzz_1e21_V_per_m2": 14.3, "asymmetry": 0.03}}}, "ground_state": {"method": "r²SCAN+rVV10", "program": "dft", "energy_above_hull_meV_per_atom": 76, "magnetic_order": "none"}, "notes_on_the_results": {"notes": ["By Löwdin's projections, B's p orbital along the axis of Vzz holds 0.51 electrons, and the two across it 0.51 each on average. These counts move charge from anions to cations, so they compare only between sites with like neighbours, and to about 0.03 electron. In our tests an imbalance of under 0.2 electron followed the gradient poorly.", "The remaining notes are on the crystal's structure and ground state.", "Its volume ends 6% smaller than in the measured structure from which it began. The calculation leaves out thermal and zero-point expansion."]}, "run_times": {"this_property": ["r²SCAN+rVV10 single point with electric field gradients (38 atoms, 126 k-points): 9 s on 16 vCPUs (AMD EPYC).", "r²SCAN+rVV10 single point (38 atoms, 126 k-points): 15 s on 16 vCPUs (Intel Xeon).", "Together these used 6.4 vCPU-minutes."]}}